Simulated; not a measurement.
{"formula": "La3AgSiS7", "space_group": "P6_3", "property": "lattice thermal conductivity", "of": {"temperature_K": 300}, "method": {"name": "the phonons' Boltzmann equation with three-phonon, four-phonon and isotope scattering, and wave-like tunnelling between branches, on forces from r²SCAN", "program": "The DFT code, phono3py 4.13 and FourPhonon 1.3, with our own scripts for the force constants", "known_error": "In our test of r²SCAN near 300 K on 44 crystals that are bonded in three dimensions, it lay typically 13% above single crystals' measured values and 50% above polycrystals', and one in ten was off by a factor of 2."}, "notes": ["The conductivity is a mean over directions, for the perfect lattice as it is at 0 K, whether or not that survives to this temperature.", "The force constants were fitted to the forces in 58 randomly displaced supercells, with Born charges found by perturbation theory with r²SCAN.", "The strongest bonds set the cubic forces' share, which says little of a loosely held atom.", "The carriers' medians are weighted by the heat that each mode carries, and that of the free path needn't be the product of the other two. These medians follow whichever modes still carry the heat, so more scattering can raise them.", "The carriers' speed along a direction is only its part that way, and the figures that name no direction are of the mean.", "Branches are counted from the lowest at each wavevector.", "The phonons' mesh has 275 wavevectors, and a listed mode's share of the heat is that of all its equivalent wavevectors together. The modes nearest Γ also stand for the longer waves that the mesh misses, so their shares, and those of the lowest frequencies, depend on the mesh.", "Tunnelling between branches is in the conductivity, and is left out of the shares of the heat and of the medians.", "The grains' walls are taken to scatter every phonon. The values by axis within one grain have the bulk crystal's tunnelling.", "Wavevectors q are in the reciprocal axes of the conventional cell.", "The remaining notes are on the crystal's structure and ground state.", "r²SCAN puts Cu's and Ag's filled d levels too high, so such a compound's gap is typically 0.6 to 1.1 eV too narrow, and can close."], "values": {"conductivity_W_per_m_K": 2.3, "conductivity_by_axis_W_per_m_K": {"a": 1.6, "b": 1.6, "c": 3.7}, "isotopically_pure_conductivity_W_per_m_K": 2.3, "conductivity_in_100_nm_grains_W_per_m_K": 1.7, "conductivity_by_axis_within_one_100_nm_grain_W_per_m_K": {"a": 1.1, "b": 1.1, "c": 2.8}, "frequency_below_which_heat_is_carried_in_100_nm_grains_cm-1": {"50%": 48, "90%": 102}, "percent_of_heat_by_the_lowest_three_branches_in_100_nm_grains": 59, "lattice_thermal_diffusivity_mm2_per_s": 1.4, "isochoric_heat_capacity_MJ_per_m3_K": 1.62, "heat_carriers": {"median_free_path_nm": 34, "median_speed_km_per_s": 2.3, "median_lifetime_ps": 16, "percent_of_heat_capacity_that_carries_half_the_heat": 1.0}, "heat_carriers_along_the_best_direction": {"median_speed_km_per_s": 1.7, "median_lifetime_ps": 14, "percent_of_heat_capacity_that_carries_half_the_heat": 1.0}, "heat_carriers_along_the_worst_direction": {"median_speed_km_per_s": 1.8, "median_lifetime_ps": 17, "percent_of_heat_capacity_that_carries_half_the_heat": 0.26}, "frequency_below_which_heat_is_carried_cm-1": {"50%": 44, "90%": 94}, "percent_of_heat_by_frequency_cm-1": {"0 to 20": 13, "20 to 40": 30, "40 to 60": 31, "60 to 80": 12, "80 to 100": 6, "100 to 120": 3, "over 120": 5}, "percent_of_heat_by_branch": {"1": 23, "2": 26, "3": 17, "4": 10, "5": 5, "6": 3, "7 to 72": 16}, "modes_that_carry_the_most_heat": [{"branch": 4, "at": "q = (1/5, 0, 1/11)", "equivalent_wavevectors": 12, "frequency_cm-1": 46, "speed_km_per_s": 3.8, "lifetime_ps": 16, "percent_of_heat": 5.8}, {"branch": 2, "at": "q = (1/5, 0, 1/11)", "equivalent_wavevectors": 12, "frequency_cm-1": 24, "speed_km_per_s": 2.5, "lifetime_ps": 34, "percent_of_heat": 5.5}, {"branch": 1, "at": "q = (1/5, 0, 0)", "equivalent_wavevectors": 6, "frequency_cm-1": 19, "speed_km_per_s": 2.4, "lifetime_ps": 52, "percent_of_heat": 4.5}, {"branch": 2, "at": "q = (1/5, 0, 0)", "equivalent_wavevectors": 6, "frequency_cm-1": 20, "speed_km_per_s": 2.6, "lifetime_ps": 42, "percent_of_heat": 4.4}, {"branch": 1, "at": "q = (1/5, 0, 1/11)", "equivalent_wavevectors": 12, "frequency_cm-1": 23, "speed_km_per_s": 2.5, "lifetime_ps": 25, "percent_of_heat": 3.9}, {"branch": 3, "at": "q = (1/5, 0, 0)", "equivalent_wavevectors": 6, "frequency_cm-1": 34, "speed_km_per_s": 3.0, "lifetime_ps": 24, "percent_of_heat": 3.3}, {"branch": 3, "at": "q = (0, 0, 1/11)", "equivalent_wavevectors": 2, "frequency_cm-1": 26, "speed_km_per_s": 4.7, "lifetime_ps": 35, "percent_of_heat": 2.8}, {"branch": 1, "at": "q = (0, 0, 1/11)", "equivalent_wavevectors": 2, "frequency_cm-1": 14, "speed_km_per_s": 2.6, "lifetime_ps": 89, "percent_of_heat": 2.2}], "heat_capacity_weighted_anharmonic_linewidth_percent_of_frequency": 2.0, "cubic_forces_at_classical_thermal_displacements_percent_of_harmonic": 17, "four_phonon_percent_of_heat_carrying_phonons_scattering": 7, "tunnelling_percent_of_conductivity": 9}, "structure": {"cell": {"a": 10.497, "c": 5.817}, "sites": [["Ag", "2a", 0, 0, 0], ["La", "6c", 0.121, 0.3596, 0.0363], ["Si", "2b", "1/3", "2/3", 0.6251], ["S", "2b", "1/3", "2/3", 0.2638], ["S", "6c", 0.0868, 0.2637, 0.5243], ["S", "6c", 0.1194, 0.5935, 0.7659]], "relaxed_in": "r²SCAN", "starting_structure": "a measured one from the Crystallography Open Database"}, "ground_state": {"method": "r²SCAN", "program": "dft", "energy_above_hull_meV_per_atom": 0, "magnetic_order": "none"}, "notes_on_the_results": {"notes": ["The conductivity would be 8% higher without four-phonon scattering, and 1% higher in the relaxation-time approximation.", "Our own correction for the longest sound waves, which phono3py's mesh samples poorly, gives 12% of the conductivity.", "Tunnelling isn't calculated again for the mean values without four-phonon scattering, with one isotope of each element and in grains, but is held at 0.22 W/(m K).", "By the fitted force constants, the lowest optical mode at Γ is 35 cm⁻¹, moving the atoms mostly along c, with 84% of its kinetic energy on Ag and 12% on La; and the lowest mode of the waves that double the cell, at M, is 31 cm⁻¹, moving the atoms mostly along c, with 91% of its kinetic energy on Ag. Under 40 cm⁻¹ the fit can be off by tens of cm⁻¹, and can hide a weak instability.", "A separate calculation of its harmonic spectrum, by frozen waves, found no imaginary mode at its own wavevectors."]}, "run_times": {"this_property": ["Drawing of randomly displaced supercells: 2 s on 4 vCPUs (AMD EPYC).", "r²SCAN single point, 62 runs: from 13 s (72 atoms, 3 k-points) to 1.7 min (120 atoms, 9 k-points) on 16 vCPUs (AMD EPYC), summing to 35 min.", "r²SCAN DFPT permittivity and Born charges with their ground state (24 atoms, 45 k-points, further k-points of its own for the field's response): 58 s on 16 vCPUs (AMD EPYC).", "phono3py and FourPhonon, phonon Boltzmann transport with three-phonon scattering and randomly sampled four-phonon processes, after a fit of force constants to given forces (24 atoms, 275 three-phonon q-points): 4.1 min on 16 vCPUs (AMD EPYC).", "Together these used 11 vCPU-hours."]}}